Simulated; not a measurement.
{"formula": "ThCmO4", "space_group": "I4_1/amd", "property": "relaxed structure and formation energy", "method": {"name": "r²SCAN", "program": "dft", "known_error": "On compounds of Pa to Cm in our tests, with or without rVV10, it missed over 50 measured formation enthalpies by 0.07 to 0.08 eV per atom and 147 volumes by 2.2% on average."}, "notes": ["DFT took every step of the relaxation. No distortion of lower symmetry was looked for, except any that an order of spins or orbitals brings, so the crystal may be unstable against one.", "The values with spin–orbit coupling rest on a further run, with no atom moved and the spins started along c. All the others leave it out. With Pa to Cm we haven't tested the coupling's effect on the formation energy against measurement, and it can differ much between functionals and between programs.", "The hull is built from a list of measured and predicted phases of these elements, in the same method. Most of those were relaxed by a learned potential and then loosely by DFT, which in a few left the potential's cell as it was.", "In our tests the cohesive energies of Th to Cm missed by up to 1 eV per atom.", "The density takes Cm's mass number as 247.", "The formation energy is relative to fcc Th, antiferromagnetic distorted double hcp Cm and O₂ molecules.", "Nearly all the compounds of Cm from which the hull is built are copies of like elements' compounds, so a missing competing phase is likelier than usual.", "A partly filled 5f shell has several states in r²SCAN, and a calculation can end in one that is up to 0.1 eV per atom above the lowest, with another gap and another ranking of the magnetic orders.", "The moments on curium are the spins alone, without the orbital moment, which opposes the spin and is usually as large or larger. The real moments on curium, and their order, may be quite different, or they may vanish.", "r²SCAN can choose the wrong magnetic order, or give one to a crystal that really has none."], "structure": {"origin_choice": 2, "cell": {"a": 5.503, "c": 11.015}, "sites": [["Th", "4a", 0, 0.75, 0.125], ["Cm", "4b", 0, 0.25, 0.375], ["O", "16f", 0.2557, 0, 0]], "relaxed_in": "r²SCAN", "before_relaxation": {"source": "a guess, made by putting other elements into another crystal's structure, with its cell estimated from like compounds, by learned potentials and a fit to DFT's volumes", "space_group": "I4_1/amd", "origin_choice": 2, "cell": {"a": 5.51, "c": 10.975}, "sites": [["Th", "4a", 0, 0.75, 0.125], ["Cm", "4b", 0, 0.25, 0.375], ["O", "16f", 0.2572, 0, 0]]}}, "values": {"formation_energy_eV_per_atom": -3.588, "energy_above_hull_meV_per_atom": 22, "cohesive_energy_eV_per_atom": 7.1, "band_gap_eV": 0.41, "gap_is_direct": false, "least_direct_gap_eV": 0.5, "density_g_per_cm3": 10.81, "volume_Å3_per_atom": 13.9, "magnetic_order": "antiferromagnetic", "kind_of_order_is_decided_in_this_method": true, "net_moment_μB_per_formula_unit": 0.0, "formation_energy_with_spin_orbit_eV_per_atom": -3.613, "band_gap_with_spin_orbit_eV": 0.42, "dimensions_of_bonding": 3, "is_polar": false, "nearest_neighbours_Å": {"Cm–O": 2.37, "Th–O": 2.4}, "neighbours": {"Th": "8 O at 2.40 Å [ThO₈ cube]", "Cm": "8 O at 2.37 Å [CmO₈ cube]", "O": "2 Cm at 2.37 Å and 2 Th at 2.40 Å"}, "shortest_distances_of_other_pairs_Å": {"Th–Cm": 3.89, "Th–Th": 3.89, "Cm–Cm": 3.89}, "lowest_mixture_of_other_formulas": [{"formula": "CmO2", "space_group": "Fm-3m", "share_of_atoms": 0.5, "formation_energy_eV_per_atom": -3.026}, {"formula": "ThO2", "space_group": "Fm-3m", "share_of_atoms": 0.5, "formation_energy_eV_per_atom": -4.194, "structure_is_from": "the Materials Project"}], "energy_above_that_mixture_meV_per_atom": 22}, "notes_on_the_results": {"notes": ["Through its 8 O, Th shares edges with 4 Th and 8 Cm. Through its 8 O, Cm shares edges with 8 Th and 4 Cm.", "Another structure of this formula, one built by analogy in space group P4/mmm, lies 2 meV per atom above the crystal, which counts as a tie, and has nearly the same volume.", "The relaxed crystal is itself among the listed phases, one built by analogy with a form of PaPuO₄.", "Thorium and curium have no stable isotopes, so this crystal is radioactive.", "The band gap is indirect, from a point near k = (0.57, 0, 0) to the zone-boundary point k = (0.5, 0.5, 0.5). The least direct gap lies at a point near k = (0.58, 0, 0). r²SCAN puts the filled 5f levels of curium too high and the empty ones too low, so the real gap may be much wider than r²SCAN's, as it was by 1.5 to 2 eV in our tests of three dioxides. Here k is in the reciprocal axes of the conventional cell.", "Spin–orbit coupling changes the gap by at most a third, and on average narrows the direct gaps by under a third of the least one, so the bands are taken not to be inverted by it."]}, "run_times": {"relaxation_and_ground_state": ["r²SCAN single point, 5 runs (12 atoms, spin-polarised): from 15 s (75 k-points) to 1.9 min (245 k-points) on 4 vCPUs, summing to 3.5 min.", "r²SCAN single point, 5 runs (spin-polarised): from 18 s to 31 s (both of those: 24 atoms, 72 k-points, light settings) on 16 vCPUs (Intel Xeon), summing to 2.1 min.", "r²SCAN relaxation, 2 runs (12 atoms, spin-polarised): 24 s (245 k-points, 5 steps) and 48 s (147 k-points, 4 steps) on 16 vCPUs.", "r²SCAN single point with band energies (12 atoms, 245 k-points, bands at 92 k-points, spin-polarised): 33 s on 16 vCPUs (Intel Xeon).", "r²SCAN single point with band energies, 2 runs (12 atoms, bands at 11 k-points, spin-polarised): 55 s (75 k-points) and 88 s (245 k-points) on 4 vCPUs (Intel Xeon).", "r²SCAN+SOC single point with band energies, 2 runs (12 atoms, 75 k-points): 33 s (bands at 11 k-points) and 3.1 min (with a search for the band edges over many further k-points) on 16 vCPUs.", "Together these used 2.4 vCPU-hours."]}}